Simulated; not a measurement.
{"formula": "Cs2PdH6", "space_group": "Fm-3m", "property": "band gap", "method": {"name": "HSE06, without phonons or spin–orbit coupling, but for the values that name the coupling", "program": "dft", "known_error": "In our tests on nine compounds of Pd, Pt or Ir without moments, none an oxide, fluoride or chloride, HSE06 missed the measured gap by 0.3 eV on average, either way."}, "structure": {"cell": {"a": 8.999}, "sites": [["Cs", "8c", 0.25, 0.25, 0.25], ["Pd", "4a", 0, 0, 0], ["H", "24e", 0.1811, 0, 0]], "relaxed_in": "r²SCAN", "starting_structure": "a calculated one, made by putting other elements into a structure from the Materials Project or the Crystallography Open Database and relaxing it with the learned potential PET-OMat"}, "values": {"band_gap_eV": 4.39, "gap_type": "direct", "valence_top_at": "X", "conduction_bottom_at": "X", "least_direct_gap_eV": 4.39, "band_gap_with_spin_orbit_eV": 4.38}, "ground_state": {"method": "r²SCAN", "program": "dft", "energy_above_hull_meV_per_atom": 0, "band_gap_eV": 3.75, "magnetic_order": "none"}, "notes_on_the_results": {"notes": ["The gap with spin–orbit coupling is HSE06's, less the 0.01 eV that the coupling takes from the gap in r²SCAN on this structure."]}, "run_times": {"this_property": ["HSE06 single point with band energies, 2 runs (9 atoms, 3×3×3 k-mesh): 9 s (bands at 1 k-point) and 11 s (bands at 3 k-points) on 16 vCPUs (AMD EPYC).", "r²SCAN+SOC single point with band energies (9 atoms, 4×4×4 k-mesh, with a search for the band edges over many further k-points): 7 s on 16 vCPUs (Intel Xeon).", "Together these used 7.2 vCPU-minutes.", "Of these, the runs added for a study of the band edges with spin–orbit coupling (methods run: r²SCAN+SOC) used 1.9 vCPU-minutes.", "A calculation may also rest on runs that weren't added for it."]}}